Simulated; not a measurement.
{"formula": "Hf2N2S", "space_group": "P-3m1", "property": "lattice thermal conductivity", "of": {"temperature_K": 300}, "method": {"name": "the phonons' Boltzmann equation with three-phonon, four-phonon and isotope scattering, and wave-like tunnelling between branches, on forces from r²SCAN", "program": "The DFT code, phono3py 4.13 and FourPhonon 1.3, with our own scripts for the force constants", "known_error": "In our test of r²SCAN near 300 K on 44 crystals that are bonded in three dimensions, it lay typically 13% above single crystals' measured values and 50% above polycrystals', and one in ten was off by a factor of 2."}, "notes": ["The crystal is taken as perfectly ordered, and any mixing of its elements on one kind of site, as in a solid solution, would usually lower the conductivity, and greatly if their masses differ widely.", "The conductivity is a mean over directions, for the perfect lattice as it is at 0 K, whether or not that survives to this temperature.", "The force constants were fitted to the forces in 114 randomly displaced supercells, with Born charges found by perturbation theory with r²SCAN.", "The strongest bonds set the cubic forces' share, which says little of a loosely held atom.", "The carriers' medians are weighted by the heat that each mode carries, and that of the free path needn't be the product of the other two. These medians follow whichever modes still carry the heat, so more scattering can raise them.", "Branches are counted from the lowest at each wavevector.", "The phonons' mesh has 2,601 wavevectors, and a listed mode's share of the heat is that of all its equivalent wavevectors together. The modes nearest Γ also stand for the longer waves that the mesh misses, so their shares, and those of the lowest frequencies, depend on the mesh.", "Tunnelling between branches is in the conductivity, and is left out of the shares of the heat and of the medians.", "The grains' walls are taken to scatter every phonon. The values by axis within one grain have the bulk crystal's tunnelling.", "Wavevectors q are in the reciprocal axes of the conventional cell.", "The values leave out spin–orbit coupling.", "The remaining notes are on the crystal's structure and ground state.", "A real form can lie above another if it is made at high pressure or temperature. DFT can also misrank two forms, as r²SCAN puts rutile above anatase, and hcp Co above bcc.", "The gap in r²SCAN is typically 20 to 30% too narrow, by our tests."], "caution": "The crystal's structure or ground state is in some doubt; see the notes after the results.", "structure": {"cell": {"a": 3.579, "c": 6.418}, "sites": [["Hf", "2d", "1/3", "2/3", 0.2966], ["N", "2d", "1/3", "2/3", 0.6342], ["S", "1a", 0, 0, 0]], "relaxed_in": "r²SCAN", "starting_structure": "a calculated one from the Materials Project"}, "values": {"conductivity_W_per_m_K": 14, "conductivity_by_axis_W_per_m_K": {"a": 16, "b": 16, "c": 8.5}, "isotopically_pure_conductivity_W_per_m_K": 14, "conductivity_in_100_nm_grains_W_per_m_K": 8.5, "conductivity_by_axis_within_one_100_nm_grain_W_per_m_K": {"a": 11, "b": 11, "c": 4.1}, "frequency_below_which_heat_is_carried_in_100_nm_grains_cm-1": {"50%": 114, "90%": 242}, "percent_of_heat_by_the_lowest_three_branches_in_100_nm_grains": 57, "lattice_thermal_diffusivity_mm2_per_s": 6.1, "isochoric_heat_capacity_MJ_per_m3_K": 2.28, "heat_carriers": {"median_free_path_nm": 28, "median_speed_km_per_s": 2.7, "median_lifetime_ps": 12, "percent_of_heat_capacity_that_carries_half_the_heat": 2.7}, "frequency_below_which_heat_is_carried_cm-1": {"50%": 83, "90%": 203}, "percent_of_heat_by_frequency_cm-1": {"0 to 50": 32, "50 to 100": 28, "100 to 150": 18, "150 to 200": 12, "200 to 250": 5, "250 to 300": 1, "300 to 350": 0, "over 350": 5}, "percent_of_heat_by_branch": {"1": 20, "2": 22, "3": 28, "4": 8, "5": 8, "6": 2, "7 to 15": 12}, "modes_that_carry_the_most_heat": [{"branch": 3, "at": "q = (1/17, 0, 0)", "equivalent_wavevectors": 6, "frequency_cm-1": 36, "speed_km_per_s": 5.7, "lifetime_ps": 130, "percent_of_heat": 7.7}, {"branch": 1, "at": "q = (1/17, 0, 0)", "equivalent_wavevectors": 6, "frequency_cm-1": 18, "speed_km_per_s": 3.0, "lifetime_ps": 230, "percent_of_heat": 3.8}, {"branch": 3, "at": "q = (0, 0, 1/9)", "equivalent_wavevectors": 2, "frequency_cm-1": 31, "speed_km_per_s": 5.3, "lifetime_ps": 200, "percent_of_heat": 3.4}, {"branch": 1, "at": "q = (0, 1/17, 1/9)", "equivalent_wavevectors": 6, "frequency_cm-1": 27, "speed_km_per_s": 3.3, "lifetime_ps": 200, "percent_of_heat": 3.2}, {"branch": 2, "at": "q = (0, 1/17, 1/9)", "equivalent_wavevectors": 6, "frequency_cm-1": 29, "speed_km_per_s": 3.2, "lifetime_ps": 150, "percent_of_heat": 2.4}, {"branch": 2, "at": "q = (1/17, 0, 1/9)", "equivalent_wavevectors": 6, "frequency_cm-1": 28, "speed_km_per_s": 3.2, "lifetime_ps": 150, "percent_of_heat": 2.4}, {"branch": 3, "at": "q = (1/17, 1/17, 0)", "equivalent_wavevectors": 6, "frequency_cm-1": 61, "speed_km_per_s": 5.3, "lifetime_ps": 42, "percent_of_heat": 1.6}, {"branch": 3, "at": "q = (1/17, 1/17, 1/9)", "equivalent_wavevectors": 12, "frequency_cm-1": 67, "speed_km_per_s": 5.0, "lifetime_ps": 21, "percent_of_heat": 1.3}], "heat_capacity_weighted_anharmonic_linewidth_percent_of_frequency": 1.0, "cubic_forces_at_classical_thermal_displacements_percent_of_harmonic": 13, "four_phonon_percent_of_heat_carrying_phonons_scattering": 5, "tunnelling_percent_of_conductivity": 1}, "ground_state": {"method": "r²SCAN", "program": "dft", "energy_above_hull_meV_per_atom": 15, "magnetic_order": "none"}, "notes_on_the_results": {"notes": ["The conductivity would be 6% higher without four-phonon scattering, and 3% lower in the relaxation-time approximation.", "Our own correction for the longest sound waves, which phono3py's mesh samples poorly, gives 11% of the conductivity.", "By the fitted force constants, the lowest optical mode at Γ is 121 cm⁻¹, moving the atoms mostly perpendicular to c, with 98% of its kinetic energy on Hf; and the lowest mode of the waves that double the cell, at A, is 57 cm⁻¹, moving the atoms mostly perpendicular to c, with 94% of its kinetic energy on Hf.", "A separate calculation of its harmonic spectrum, by frozen waves, found no imaginary mode at its own wavevectors.", "The remaining notes are on the crystal's structure and ground state.", "The crystal lies 15 meV per atom above another structure of this formula, one built by analogy with a form of Zr₂N₂S, in space group P6_3/mmc."]}, "run_times": {"this_property": ["Drawing of randomly displaced supercells: 1 s on 4 vCPUs (Intel Xeon).", "r²SCAN single point, 114 runs: from 15 s (20 atoms, 20 k-points) to 39 s (30 atoms, 18 k-points) on 4 vCPUs (AMD EPYC), summing to 49 min.", "r²SCAN single point, 4 runs (30 atoms): from 17 s (36 k-points) to 31 s (48 k-points) on 16 vCPUs (AMD EPYC), summing to 90 s.", "r²SCAN DFPT permittivity and Born charges with their ground state (5 atoms, 243 k-points, further k-points of its own for the field's response): 20 s on 4 vCPUs (AMD EPYC).", "phono3py and FourPhonon, phonon Boltzmann transport with three-phonon scattering and randomly sampled four-phonon processes, after a fit of force constants to given forces (5 atoms, 2,601 three-phonon q-points): 2.6 min on 16 vCPUs (AMD EPYC).", "Together these used 4.4 vCPU-hours."]}}